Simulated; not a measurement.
{"formula": "CoGa2F9", "space_group": "C2/m", "property": "refractive index and optical absorption", "method": {"name": "r²SCAN+U by independent particles, moved to HSE06's gap, without excitons, local fields, phonons or spin–orbit coupling", "program": "dft", "known_error": "We have no test on magnets, and in our tests on 54 other crystals with direct gaps over 1.2 eV, it missed the refractive index measured below the gap by 3% on average."}, "notes": ["In a magnet one shift for all transitions is crude, and those within an ion's own shell, which colour many such crystals, are missing.", "The onsets share the error of HSE06's gap. In our tests on 44 magnetic insulators of 3d metals, HSE06 missed the measured gap, mostly an edge of absorption, by 0.7 eV on average, and was usually too wide.", "The remaining notes are on the crystal's structure and ground state.", "In our tests on five chlorides and bromides, the gap in r²SCAN with a U was up to 1.5 eV too narrow. We have tested no fluoride, whose gap may be several eV too narrow.", "r²SCAN+U can choose the wrong magnetic order, or give one to a crystal that really has none.", "With a U, an order of the d orbitals can distort a crystal far more than it really does."], "structure": {"cell": {"a": 9.239, "b": 5.349, "c": 6.539, "beta": 90.27}, "sites": [["Co", "2a", 0, 0, 0], ["Ga", "4i", 0.3324, 0, 0.3348], ["F", "2d", 0, 0.5, 0.5], ["F", "4f", 0.25, 0.25, 0.5], ["F", "4i", 0.1554, 0, 0.1797], ["F", "8j", 0.0939, 0.2539, 0.8373]], "relaxed_in": "r²SCAN+U (U = 2.3 eV on Co)", "starting_structure": "a calculated one, made by putting other elements into a structure from the Materials Project or the Crystallography Open Database and relaxing it with the learned potential PET-OMat"}, "values": {"refractive_index_at_long_wavelengths": 1.47, "electronic_permittivity": 2.16, "refractive_index_at_589_nm": 1.49, "refractive_index_at_589_nm_by_polarisation": {"along b": 1.47, "at 36° from c": 1.47, "at 37° from a": 1.53}, "birefringence_at_long_wavelengths": 0.054, "birefringence_at_589_nm": 0.062, "abbe_number": 36, "onset_of_direct_absorption_at_1_per_μm_eV": 4.7, "onset_above_band_gap_eV": 0.57, "onset_of_direct_absorption_at_10_per_μm_eV": 4.93, "direct_absorption_at_589_nm_per_μm": 0, "efficiency_of_an_ideal_solar_cell_0.5_μm_thick_by_direct_absorption_percent": 0.0}, "ground_state": {"method": "r²SCAN+U", "program": "dft", "energy_above_hull_meV_per_atom": 37, "magnetic_order": "antiferromagnetic"}, "notes_on_the_results": {"notes": ["Every transition is moved up by 1.66 eV, which makes the least direct gap 4.15 eV, as in HSE06. That is also its band gap, to within 0.02 eV.", "The transition across r²SCAN+U's least direct gap is forbidden or nearly so: its Kane energy 2|p|²/m is under 0.01 eV. No transition at that point up to 3.0 eV higher has a mean Kane energy of 1 eV.", "Direct absorption that is under 1 per μm, but can still matter in a thick piece, begins at the least direct gap of 4.15 eV.", "Some polarisation reaches 1 per μm at 4.62 eV, and at 4.73 eV all of them do, a spread of 0.11 eV. The first polarisation lies at 21° from a and the last at 20° from b, 88° apart.", "Up to 11 eV, the mean ε₂, smoothed, has peaks of 1.6 at 5.3 eV, 0.66 at 7.6 eV and 0.79 at 9.8 eV.", "The remaining notes are on the crystal's structure and ground state.", "The crystal's relaxation began in space group P-3m1 with 12 atoms in the primitive cell, and didn't keep that symmetry."]}, "run_times": {"this_property": ["HSE06 single point with band energies (24 atoms, 24 k-points, bands at 6 k-points, spin-polarised): 87 s on 16 vCPUs (AMD EPYC).", "r²SCAN+U single point with independent-particle optics, 2 runs (24 atoms, 120 k-points, spin-polarised): 50 s (1 k-point for the optics, 44 empty bands) and 26 min (81 empty bands) on 16 vCPUs (AMD EPYC).", "Together these used 7.4 vCPU-hours."]}}